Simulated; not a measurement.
{"formula": "Pt5Cu2Al", "space_group": "Pbam", "property": "plasma frequency and Fermi velocity", "method": {"name": "r²SCAN", "program": "The DFT code and BoltzTraP2 26.3.1", "known_error": "In our tests on 28 metals, its plasma frequencies missed the measured ones by 13% in the median and were mostly too high, most of all in the magnets Fe and FeSn, at 1.7 and 2.6 times the measured."}, "notes": ["BoltzTraP2 interpolated the bands from 1080 irreducible k-points. The sums over the Fermi surface are at 300 K, without spin–orbit coupling. The plasma frequency is Drude's, unscreened. All electrons are taken to have one mean free path λ, which isn't calculated. Correlations that make electrons heavier are left out."], "values": {"plasma_frequency_eV": 3.94, "rms_fermi_velocity_1e5_m_per_s": 3.9, "resistivity_times_mean_free_path_1e-16_ohm_m2": 14.0, "lowest_plasma_frequency_eV": 3.29, "highest_plasma_frequency_eV": 4.35, "resistivity_times_mean_free_path_along_best_axis_1e-16_ohm_m2": 11.6, "resistivity_times_mean_free_path_along_worst_axis_1e-16_ohm_m2": 17.1}, "structure": {"cell": {"a": 5.371, "b": 10.697, "c": 3.935}, "sites": [["Pt", "2a", 0, 0, 0], ["Pt", "4g", 0.0392, 0.2593, 0], ["Pt", "4h", 0.2121, 0.6111, 0.5], ["Cu", "4h", 0.2099, 0.8663, 0.5], ["Al", "2c", 0, 0.5, 0]], "relaxed_in": "r²SCAN", "starting_structure": "a calculated one from the Alexandria database"}, "ground_state": {"method": "r²SCAN", "program": "dft", "energy_above_hull_meV_per_atom": 22, "magnetic_order": "none"}, "notes_on_the_results": {"notes": ["The plasma frequency is 4.35 eV along a, 4.11 along b and 3.29 along c, with a root mean square of 3.94. On their own k-mesh, these sums have 0.55 states per eV and atom at the Fermi level.", "The resistivity times λ is 11.6 × 10⁻¹⁶ Ω m² along a, 14.4 along b and 17.1 along c, with a harmonic mean of 14.0."]}, "run_times": {"this_property": ["r²SCAN single point with band energies, 8 runs (16 atoms, 192 k-points): from 22 s (bands at 70 k-points) to 52 s (bands at 540 k-points) on 16 vCPUs, summing to 4.8 min.", "BoltzTraP2, band interpolation and Boltzmann transport, 4 runs (16 atoms, 10 bands): from 6 s (70 irreducible k-points) to 12 s (1,080 irreducible k-points) on 4 vCPUs (AMD EPYC), summing to 31 s.", "Together these used 79 vCPU-minutes."]}}